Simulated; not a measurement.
{"formula": "Zr4AuGa3", "space_group": "Pmm2", "property": "relaxed structure and formation energy", "method": {"name": "r²SCAN", "program": "our DFT code", "known_error": "On alloys and other crystals with few anions or none in our tests, it missed measured formation enthalpies by 0.05 eV per atom and volumes by 1.5% on average. Its competing phases and elements may have used any of our builds. Put on one zero, their energies agreed within 0.13 meV per atom in nine of ten, but about one magnetic run in fifty ended in another state."}, "notes": ["A learned potential took the relaxation's first steps, and DFT finished it. No distortion of lower symmetry was looked for, except any that an order of spins or orbitals brings, so the crystal may be unstable against one.", "The values with spin–orbit coupling rest on a further run, with no atom moved. All the others leave it out. In our tests on six compounds, our DFT code and VASP differed by 0.01 eV per atom on average in the coupling's effect on the formation energy.", "The hull is built from a list of measured and predicted phases of these elements, in the same method. Most of those were relaxed by a learned potential and then loosely by DFT, which in a few left the potential's cell as it was.", "In our tests the cohesive energies of 22 transition metals missed by 0.4 eV per atom on average, and a compound carries its elements' errors in proportion.", "The states at the Fermi level are averaged over about 0.1 eV.", "A label such as Zr1 counts that element's sites, in the structure's order.", "The formation energy is relative to ω-Zr (lower in r²SCAN than its usual form), fcc Au and α-Ga.", "Our list of phases has no other structure of this formula, so none was compared."], "structure": {"cell": {"a": 3.89, "b": 3.895, "c": 10.377}, "sites": [["Zr", "1a", 0, 0, 0], ["Zr", "1b", 0, 0.5, 0.2812], ["Zr", "1c", 0.5, 0, 0.4893], ["Zr", "1d", 0.5, 0.5, 0.7866], ["Au", "1a", 0, 0, 0.7202], ["Ga", "1b", 0, 0.5, 0.5509], ["Ga", "1c", 0.5, 0, 0.2181], ["Ga", "1d", 0.5, 0.5, 0.0582]], "relaxed_in": "r²SCAN", "before_relaxation": {"source": "a calculated one from the Alexandria database", "space_group": "Pmm2", "cell": {"a": 3.851, "b": 3.954, "c": 10.476}, "sites": [["Zr", "1a", 0, 0, 0], ["Zr", "1b", 0, 0.5, 0.2848], ["Zr", "1c", 0.5, 0, 0.4895], ["Zr", "1d", 0.5, 0.5, 0.7929], ["Au", "1a", 0, 0, 0.7203], ["Ga", "1b", 0, 0.5, 0.5528], ["Ga", "1c", 0.5, 0, 0.2206], ["Ga", "1d", 0.5, 0.5, 0.0608]]}}, "values": {"formation_energy_eV_per_atom": -0.646, "energy_above_hull_meV_per_atom": 47, "cohesive_energy_eV_per_atom": 4.98, "band_gap_eV": 0.0, "states_at_fermi_level_per_eV_per_atom": 0.79, "unenhanced_sommerfeld_coefficient_mJ_per_K2_per_mol_of_atoms": 1.86, "density_g_per_cm3": 8.14, "volume_Å3_per_atom": 19.66, "magnetic_order": "none", "formation_energy_with_spin_orbit_eV_per_atom": -0.664, "band_gap_with_spin_orbit_eV": 0.0, "states_at_fermi_level_with_spin_orbit_per_eV_per_atom": 0.79, "dimensions_of_bonding": 3, "is_polar": true, "nearest_neighbours_Å": {"Ga–Ga": 2.56, "Au–Ga": 2.62, "Zr–Ga": 2.8}, "neighbours": {"Zr1": "6 Ga (4 at 2.82 and 2 at 2.98 Å), 1 Au at 2.90 Å and 6 Zr (2 at 3.51 and 4 at 3.53 Å)", "Zr2": "7 Ga (1 at 2.80, 4 at 2.83 and 2 at 3.02 Å) and 6 Zr (4 at 3.50 and 2 at 3.51 Å)", "Zr3": "5 Ga (1 at 2.81 and 4 at 2.83 Å), 2 Au at 3.09 Å and 6 Zr (4 at 3.50 and 2 at 3.65 Å)", "Zr4": "3 Ga (1 at 2.82 and 2 at 3.12 Å), 4 Au at 2.84 Å and 6 Zr (4 at 3.53 and 2 at 3.65 Å)", "Au": "2 Ga at 2.62 Å and 7 Zr (4 at 2.84, 1 at 2.90 and 2 at 3.09 Å)", "Ga1": "2 Au at 2.62 Å and 7 Zr (1 at 2.80, 4 at 2.83 and 2 at 3.12 Å)", "Ga2 and Ga3": "2 Ga at 2.56 Å and 7 Zr at 2.81 to 3.02 Å"}, "shortest_distances_of_other_pairs_Å": {"Au–Au": 3.89}, "lowest_mixture_of_other_formulas": [{"formula": "ZrGa", "space_group": "I4_1/amd", "share_of_atoms": 0.75, "formation_energy_eV_per_atom": -0.724, "structure_is_from": "the Materials Project"}, {"formula": "ZrAu", "space_group": "P4/nmm", "share_of_atoms": 0.25, "formation_energy_eV_per_atom": -0.599, "structure_is_by_analogy": true}], "energy_above_that_mixture_meV_per_atom": 47}, "notes_on_the_results": {"notes": ["No lower state came from starting with parallel or opposed spins."]}, "run_times": {"relaxation_and_ground_state": ["The learned potential PET-MAD, first guess at the structure, which DFT may not use (8 atoms): 12 s on 4 vCPUs (AMD EPYC).", "Our DFT code, r²SCAN single point, 17 runs (8 atoms): from 10 s (240 k-points, light settings) to 34 s (196 k-points, spin-polarised, light settings) on 4 vCPUs (AMD EPYC), summing to 6.0 min.", "Our DFT code, r²SCAN single point, 4 runs (16 atoms, spin-polarised, light settings): from 21 s (100 k-points) to 33 s (120 k-points) on 16 vCPUs (AMD EPYC), summing to 1.9 min.", "Our DFT code, r²SCAN relaxation (8 atoms, 240 k-points, 6 steps): 10 s on 16 vCPUs (AMD EPYC).", "Our DFT code, r²SCAN single point with band energies (8 atoms, 288 k-points, bands at 272 k-points): 12 s on 16 vCPUs (AMD EPYC).", "Our DFT code, r²SCAN single point with density of states (8 atoms, 120 k-points, 960-point k-mesh for the density of states): 25 s on 4 vCPUs (AMD EPYC).", "Our DFT code, r²SCAN+SOC single point with density of states (8 atoms, 120 k-points, 960-point k-mesh for the density of states): 32 s on 16 vCPUs (AMD EPYC).", "Together these used 70 vCPU-minutes."]}}